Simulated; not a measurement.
{"formula": "KBaB5O9", "space_group": "P2_1/c", "property": "relaxed structure and ground state", "method": {"name": "SCAN", "program": "VASP 6.6.1", "in_general": "The crystal is relaxed with density functional theory in VASP, a plane-wave PAW code, using SCAN, a meta-GGA functional, with spin. DFT starts from a learned potential's guess (PET-MAD or PET-OMat) where that lies near the starting structure, and from the starting structure too where the guess goes far. A few collinear magnetic orders are tried wherever a moment survives, and the relaxation keeps the starting symmetry unless such an order lowers it. All this is at 0 K, for perfectly ordered crystals, without zero-point energy, spin–orbit coupling, a Hubbard U or long-range dispersion forces. VASP gives the energies, forces and stresses, and our own optimiser moves the atoms and the cell, with the stress corrected for the finite cutoff."}, "structure": {"cell": {"a": 6.676, "b": 14.469, "c": 8.468, "beta": 104.6}, "sites": [["K", "4e", 0.0323, 0.0857, 0.3416], ["Ba", "4e", 0.4067, 0.727, 0.4451], ["B", "4e", 0.0474, 0.1538, 0.8585], ["B", "4e", 0.0864, 0.2447, 0.6173], ["B", "4e", 0.2952, 0.5617, 0.7305], ["B", "4e", 0.3326, 0.1154, 0.7274], ["B", "4e", 0.4215, 0.5483, 0.1738], ["O", "4e", 0.0093, 0.1844, 0.0143], ["O", "4e", 0.0125, 0.7313, 0.7612], ["O", "4e", 0.0896, 0.5746, 0.699], ["O", "4e", 0.2464, 0.1889, 0.6022], ["O", "4e", 0.2612, 0.1298, 0.8721], ["O", "4e", 0.2839, 0.0253, 0.6514], ["O", "4e", 0.3628, 0.636, 0.1502], ["O", "4e", 0.3674, 0.0266, 0.2707], ["O", "4e", 0.4356, 0.6312, 0.7283]], "relaxed_in": "SCAN", "starting_structure": "a measured one from the Crystallography Open Database", "before_relaxation": {"space_group": "P2_1/c", "cell": {"a": 6.668, "b": 14.511, "c": 8.419, "beta": 105.09}, "sites": [["K", "4e", 0.0321, 0.0855, 0.3367], ["Ba", "4e", 0.4094, 0.7298, 0.4426], ["B", "4e", 0.044, 0.1542, 0.8642], ["B", "4e", 0.084, 0.2439, 0.6209], ["B", "4e", 0.295, 0.5611, 0.7278], ["B", "4e", 0.335, 0.1143, 0.7321], ["B", "4e", 0.42, 0.5474, 0.1748], ["O", "4e", 0.0111, 0.1848, 0.0195], ["O", "4e", 0.0153, 0.7304, 0.7581], ["O", "4e", 0.0897, 0.5746, 0.6933], ["O", "4e", 0.2464, 0.1877, 0.6057], ["O", "4e", 0.2609, 0.1304, 0.878], ["O", "4e", 0.2828, 0.0259, 0.6571], ["O", "4e", 0.362, 0.6354, 0.1487], ["O", "4e", 0.3672, 0.0254, 0.271], ["O", "4e", 0.4356, 0.6317, 0.7207]]}}, "values": {"volume_Å3_per_atom": 12.37, "density_g_per_cm3": 3.14, "formation_energy_eV_per_atom": -2.766, "band_gap_eV": 5.58, "least_direct_gap_eV": 5.6, "magnetic_order": "none"}, "measured": ["Measured at an unlisted temperature: a = 6.668 Å, b = 14.511 Å, c = 8.419 Å and β = 105.09° (Mutailipu et al., Inorganic Chemistry, 2016; COD 4348978). The relaxed volume is 0.6% larger. In the measured cell, the relaxed fractional coordinates put every atom within 0.07 Å of its measured place."], "notes_on_the_results": {"notes": ["Relaxed KBaB₅O₉: space group P2_1/c, 64 atoms in the primitive cell, 12.37 Å³ per atom, 3.14 g/cm³", "Neighbours: K has 8 O at 2.60 to 3.09 Å [1 more O at 3.65 Å]. Ba has 8 O at 2.70 to 2.95 Å [distorted BaO₈ hexagonal bipyramid]. B1 and B4 have 4 O at 1.44 to 1.51 Å. B2, B3 and B5 have 3 O at 1.33 to 1.40 Å. O1 and O2 have 2 B at 1.36 to 1.50 Å (121 to 133° apart), 1 Ba at 2.77 to 2.95 Å and 1 K at 2.78 to 3.09 Å. O3 and O8 have 2 B at 1.34 to 1.47 Å (123 to 134° apart) and 1 K at 2.60 to 2.69 Å. O4 has 2 B at 1.37 and 1.51 Å (121° apart), 1 Ba at 2.73 Å and 1 K at 2.75 Å. O5 has 2 B at 1.44 and 1.45 Å (120° apart) and 1 Ba at 2.75 Å. O6 has 2 B at 1.39 and 1.45 Å (124° apart) and 2 K at 2.66 and 2.87 Å. O7 has 1 B at 1.33 Å, 2 Ba at 2.70 and 2.77 Å and 1 K at 2.75 Å. O9 has 2 B at 1.38 and 1.51 Å (123° apart) and 2 Ba at 2.73 and 2.79 Å. The shortest K–B distance is 3.05 Å, Ba–B 3.23 Å, K–K 3.76 Å and K–Ba 3.88 Å.", "Formation energy: −2.766 eV per atom, from bcc K (space group Im-3m), bcc Ba (space group Im-3m), α-rhombohedral B (space group R-3m) and O₂ molecules.", "Magnetism: no moments survive from a start with parallel spins.", "Band gap (SCAN): 5.58 eV, indirect, from a point near k = (0.22, 0, 0.22) to Γ. The least direct gap is 5.60 eV, at Γ. Here k is in the reciprocal axes of the conventional cell."]}, "run_times": {"this_calculation": ["The learned potential PET-MAD, first guess at the structure, which DFT may not use (64 atoms): 30 s on 4 vCPUs (AMD EPYC).", "VASP, SCAN single point, 2 runs (64 atoms): 16 min (8 k-points, spin-polarised, light settings) and 19 min (24 k-points) on 16 vCPUs.", "The learned potential PET-OMat, finite-difference Hessian to precondition DFT's relaxation (64 atoms): 33 s on 4 vCPUs (AMD EPYC).", "VASP, SCAN relaxation (64 atoms, 8 k-points, 16 steps): 90 min on 16 vCPUs (Intel Xeon).", "VASP, SCAN single point with band energies (64 atoms, 12 k-points, bands at 62 k-points): 91 min on 16 vCPUs (AMD EPYC).", "Together these used 58 vCPU-hours."]}}